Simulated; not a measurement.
{"film": "amorphous InGaZnO₄ (cooled at 270 K/ps)", "defect": "an oxygen vacancy", "method": "Plane-wave PAW DFT in VASP 6.6.1, with the potentials In_d, Ga_d_GW, Zn, O and H, at 450 eV, in a periodic amorphous cell of about 72 metal atoms, made self-consistent at the one k-point (¼, ¼, ¼). Each run begins with a rough one in PBEsol, which in a charged cell gives a BRMIX warning, as it starts from neutral atoms. Every run is a single point at a structure that r²SCAN relaxed in our DFT code, in a cell that a learned potential had quenched. A defect's structure is a minimum from a search about one site. It needn't be the lowest there, nor its charge the stable one. The cell has one defect for about 100 O, and a uniform background cancels any charge. Its O are matched to the perfect film's by the least movement, which also names any vacant site, and a distance from the defect is from the nearest of that site and its H. r²SCAN and LAK are meta-GGAs, and HSE06 is a screened hybrid. A shift is a core electron's binding energy, as XPS sees it, less its element's mean in the perfect cell. An initial-state shift has no hole, and is that of the depth of r²SCAN's 1s level, for the metals too. A shift with the hole comes from the cost in total energy of taking an electron from one atom's O 1s, In 3d, Ga 2p or Zn 2p shell and out of the cell, while the valence electrons relax, without spin, and the atoms and the other core electrons are held. That cost less the 1s level's depth is set against its mean over eight O, or two atoms of that metal, drawn at random from the perfect cell, and the difference is added to the initial-state shift. A defect's cell is aligned with the perfect one on the levels of the half of the atoms that lie furthest from the defect. The atoms described are any hydroxyl's O, the nearest metal to any H on metal and, where electrons are trapped, the nearby metal or pair of metals whose spheres gain most s electrons in r²SCAN. Beside an H, those must also match the metals that hold the electrons in our DFT code. If that leaves no O or no metal, the most changed one is added, which is that within 4 Å whose 1s level the defect moves most, up or down. In, Ga and Zn count as bonded to O within 2.65, 2.35 and 2.5 Å, and to H within 2.45, 2.2 and 2.25, and H to O within 1.3.", "film's_making": "The film is modelled by 8 cubic, periodic and stoichiometric cells of 168 atoms, with no surface and no hydrogen of their own. A learned potential cooled each from a melt, at 270 K/ps from 1,900 to 700 K, at no pressure. r²SCAN relaxed the cells to zero pressure, though a cube keeps a shear stress of about 1 GPa, and aged them: it put a vacancy (neutral, and +2) or a proton at each O, or a hydride beside each metal atom, relaxed, undid that and relaxed again, and kept any form that was over 0.04 eV lower with no O–O or metal–metal bond. A wider search can still find lower ones. A sputtered or ALD film isn't made so, and its structure may differ.", "known_errors": "An initial-state shift can have the wrong sign beside a defect: in our first 450 or so defects, r²SCAN's hole added 0.4 to 1.0 eV at a hydroxyl, and took 0.3 to 1.0 eV from a metal with trapped electrons, 0.2 ± 0.1 from a hydride's metal and 0.1 ± 0.2 from an O beside a vacancy. Beside a charged defect that was alone, with no free carriers, the shifts would be roughly 0.2 eV higher for each positive charge and lower for each negative one, which can be 100% of them, and that isn't added. The few drawn atoms leave the zero of the shifts with a hole unsure by about 0.04 eV, or 8% of a shift of 0.5 eV. In five defects' cells, a cutoff of 600 eV or four k-points moved r²SCAN's shifts by at most 0.01 eV, or 2% of their mean size. Between gases, such shifts were within about 5% of those of PySCF with all electrons, though each metal had only two or three gases. No larger cell was tried, and no second code has repeated a film.", "lab_check": "Against hydroxyls' measured O 1s shifts in eight crystalline hydroxides and oxyhydroxides, r²SCAN's were 14% (0.16 eV) off on average, mostly too small, which passes our bar of 25%. LAK's and HSE06's were 12% off. In amorphous InGaZnO₄, ZnGa₂O₄ and ZnAl₂O₄, seven separations of O 1s from a metal's line, less the same in that metal's own oxide, were 92% (0.23 eV) off in r²SCAN, which misses that bar, though the sources themselves scatter by 0.1 to 0.3 eV. The shifts of metal–metal bonds in GaSe and InSe had the right sign and were 33% too small, but are too few for a test. No shift at a vacancy or a hydride was checked.", "series": "XPS shifts: oxygen vacancies in amorphous InGaZnO₄ (cooled at 270 K/ps)", "cell": {"name": "cell 5, site 122", "atoms_with_no_defect": "In24 Ga24 Zn24 O96", "side_Å": 12.91, "film's_density_g/cm³": 5.75}, "charge": "+2", "metals_about_the_vacant_site_in_the_perfect_film": "InGa2Zn", "atoms_within_4_Å_of_the_defect_or_described_below,_by_their_numbers_in_this_cell,_xyz_in_Å": "the vacant site: 0.00 0.00 0.00; O 88: -0.31 0.73 -1.76; Ga 31: 1.90 -0.43 0.90; In 0: -1.60 -0.94 -1.17; Ga 27: -0.30 2.16 -0.67; O 148: 0.55 -0.28 2.21; Zn 61: -1.26 0.48 2.01; O 133: -0.67 2.19 1.13; O 131: -2.07 -1.11 1.03; O 130: -0.28 -2.54 -1.23; O 107: 2.80 -0.15 -0.81; O 150: 2.61 1.22 1.28; O 153: 2.20 -2.26 1.08; O 138: 1.20 3.17 -0.61; O 106: -3.32 0.22 -1.07; Ga 30: 0.54 1.18 -3.41; In 20: 1.41 -3.38 -0.56; O 72: 1.48 -0.65 -3.41; In 18: 1.54 3.16 1.45; O 82: -1.73 3.28 -1.20; Ga 37: 2.94 -1.11 -2.39", "about_this_form": ["The perfect film here is a lower form of the cell, to which the search for this defect led, though the drawn atoms are the first form's."], "atoms": [{"line": "O 1s of atom 88", "is": "the most changed O within 4 Å", "neighbours_(and_how_many_O_each_metal_has)": "Ga at 1.80 Å (4 O), Ga at 1.91 Å (5 O), In at 2.18 Å (5 O)", "from_the_defect_Å": 1.93, "in_the_perfect_film": "Ga at 1.83 Å (5 O), Ga at 1.89 Å (5 O), In at 2.13 Å (5 O)", "moved_from_there_Å": 0.69, "initial-state_shift_in_r²SCAN_eV": 0.86, "of_which_the_change_from_the_perfect_film_eV": 0.96, "shift_with_the_hole_eV": {"r²SCAN": 1.01, "LAK": 1.07, "HSE06": 1.06}}, {"line": "Ga 2p of atom 31", "is": "the most changed metal within 4 Å", "neighbours": "O at 1.83, 1.86, 1.88 and 1.95 Å; nearest metal Ga at 2.96 Å", "from_the_defect_Å": 2.15, "in_the_perfect_film": "O at 1.83, 1.85, 1.92, 2.02 and 2.13 Å; nearest metal Zn at 2.99 Å", "moved_from_there_Å": 0.32, "initial-state_shift_in_r²SCAN_eV": 0.95, "of_which_the_change_from_the_perfect_film_eV": 1.04, "shift_with_the_hole_eV": {"r²SCAN": 0.93, "LAK": 0.92, "HSE06": 1.01}}], "other_atoms_within_4_Å": {"columns": "the atom (and its neighbours), its distance from the defect in Å, its initial-state shift in r²SCAN, and the change in that from the perfect film, in eV", "rows": ["In 0 (5 O) 2.19 0.12 0.30", "Ga 27 (4 O, was 5 O) 2.28 0.38 0.47", "O 148 (Ga2Zn, was Ga2Zn2) 2.29 0.28 0.63", "Zn 61 (4 O, was 5 O) 2.42 0.36 0.57", "O 133 (In2GaZn) 2.55 0.62 0.59", "O 131 (InZn3) 2.56 0.21 0.57", "O 130 (In2Zn) 2.84 0.04 0.21", "O 107 (Ga3) 2.92 0.72 0.53", "O 150 (InGa3, was InGa2) 3.15 0.22 0.67", "O 153 (In2GaZn) 3.34 1.01 0.29", "O 138 (InGaZn) 3.44 0.22 0.42", "O 106 (In2Zn) 3.50 -0.35 0.12", "Ga 30 (5 O) 3.65 0.31 0.22", "In 20 (4 O) 3.71 0.60 0.10", "O 72 (Ga3Zn, was Ga3) 3.77 0.13 0.01", "In 18 (6 O) 3.80 0.38 0.37", "O 82 (In2Ga2) 3.90 1.05 0.46", "Ga 37 (4 O) 3.95 0.43 0.08"]}, "initial-state_shifts_in_r²SCAN_of_the_cell's_95_O": {"mean_change_from_the_perfect_film_of_the_12_within_4_Å_eV": 0.45, "greatest_eV": {"here": 1.05, "at_the_same_sites_in_the_perfect_film": 1.05}, "number_over_+0.8_eV": {"here": 5, "at_the_same_sites_in_the_perfect_film": 2}}, "rough_addition_to_the_shifts_beside_the_defect_if_it_were_alone,_with_no_background_or_free_carriers,_as_a_point_charge_in_the_film's_calculated_static_permittivity_eV": 0.42, "mean_seconds_for_one_hole_on_16_vCPUs,_with_the_last_two_starting_from_r²SCAN's_orbitals": {"the start in PBEsol": 234, "r²SCAN": 423, "LAK": 510, "HSE06": 2663}, "run_times": ["r²SCAN ground state, with core levels and field gradients, in VASP, 2 runs (167 to 168 atoms): 777 to 845 s each on 16 vCPUs (AMD EPYC).", "single points with a core hole in r²SCAN, then LAK, then HSE06, in VASP, 2 runs (167 atoms): 3,714 to 3,946 s each on 16 vCPUs (AMD EPYC, Intel Xeon).", "LAK ground state, with core levels and field gradients, in VASP (167 atoms): 869 s on 16 vCPUs (AMD EPYC).", "HSE06 ground state, with core levels and field gradients, in VASP (167 atoms): 3,640 s on 16 vCPUs (AMD EPYC)."]}